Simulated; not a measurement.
{"formula": "BaRuZn3", "space_group": "Imma", "property": "orbital make-up of the electronic states", "method": {"name": "r²SCAN, with Löwdin's projections of the states", "program": "our DFT code", "known_error": "In our tests on 61 crystals, our DFT code and VASP agreed within 0.05 eV on a centre and 1 point on a share nine times in ten, but another choice of orbitals often changes a share by 10 to 60% of itself, and typically moves a centre by 0.1 eV, or by 0.3 for an early metal's d and 0.7 for a metal's p."}, "notes": ["Our DFT code projects the states on free atoms' orbitals, made orthogonal by Löwdin's method, and our own script averages over energy, so counts and shares are approximate.", "A shell's centre is the mean energy of the middle 80% of its filled states, over all its element's atoms, and its marks are the means around their 10% and 90% points. Its count includes its share of the bonds, so a formally empty shell has one too.", "In our tests against measurement (in arXiv:1505.05245 and arXiv:2007.11150), r²SCAN put the d states of Zn and Cd 1.6 to 3.2 eV too high.", "Energies are from the Fermi level, and states are counted down to −12 eV, or −17 for Ba 5p and Zn 3d. A shell may have gaps between its marks, so its centre is a mean and needn't be a level. Weight in a distant band can pull a mark far out, and the centre too.", "Densities of states are of both spins, and are converged to about 5%, except beside narrow peaks and in dips. Those at the Fermi level are averaged over about 0.1 eV, so beside a steep edge they take in its tail.", "The empty d shell of Ba is projected on for the shares, and not for the counts.", "The d shell of Ba is wide enough to take in part of the neighbours' states, so its weight at the Fermi level can be too high.", "These states are calculated without spin–orbit coupling, which would split Ba 5p."], "caution": "Some of these results are doubtful; see the notes after them.", "structure": {"cell": {"a": 6.67, "b": 9.507, "c": 7.004}, "sites": [["Ba", "4e", 0, 0.25, 0.4089], ["Ru", "4a", 0, 0, 0], ["Zn", "4e", 0, 0.25, 0.9135], ["Zn", "8g", 0.25, 0.5482, 0.25]], "relaxed_in": "r²SCAN", "starting_structure": "a guess, made by putting other elements into another crystal's structure, and relaxing or resizing it with learned potentials"}, "values": {"filled_shells": {"Ba 5p": {"electrons_per_atom": 6.0, "centre_eV": -13.91, "lower_mark_eV": -14.1, "upper_mark_eV": -13.7}, "Ru 4d": {"electrons_per_atom": 8.2, "centre_eV": -1.62, "lower_mark_eV": -3.8, "upper_mark_eV": -0.7}, "Zn 3d": {"electrons_per_atom": 10.0, "centre_eV": -7.05, "lower_mark_eV": -7.4, "upper_mark_eV": -6.8}}, "states_at_the_fermi_level_per_eV_per_atom": 0.32, "mean_states_per_eV_per_atom_in_ranges_from_the_fermi_level": {"−1.5 to 0 eV": 0.79, "−0.3 to 0 eV": 0.37, "0 to 0.3 eV": 0.42, "0 to 1.5 eV": 0.48}, "shares_at_the_fermi_level_percent": {"Ba 5d": 29, "Ru 4d": 25, "Zn 3d": 2, "the rest": 44}, "states_at_the_fermi_level_per_eV_per_atom_of_its_element": {"Ba 5d": 0.48, "Ru 4d": 0.4, "Zn 3d": 0.01}}, "ground_state": {"method": "r²SCAN", "program": "our DFT code", "energy_above_hull_meV_per_atom": 5, "magnetic_order": "none"}, "notes_on_the_results": {"notes": ["Within 1.5 eV of the Fermi level the density of states, per eV and atom and averaged over about 0.1 eV, is highest (1.20) at −1.30 eV. It stays above half of that from −2.23 to −0.68 eV, which reaches beyond those 1.5 eV. Within 1.5 eV of the Fermi level it is lowest (0.30) at −0.05 eV.", "The rest of the states lies in shells that aren't named, such as most elements' outer s, or in no orbital, as between the atoms. At the Fermi level it is so large that the named shells are a poor description. Most metals' empty p shells aren't projected on, so their neighbours' counts and shares take in part of that weight."]}, "run_times": {"this_property": ["Our DFT code, r²SCAN single point with density of states, 2 runs (10 atoms, 7×7×7 k-mesh, 12×12×12 k-mesh for the density of states): 28 to 31 s each on 16 vCPUs (AMD EPYC).", "Of these, the runs added for the analysis of the shells (methods run: r²SCAN) used 8.3 vCPU-minutes.", "Of these, the runs added for the analysis of the Fermi level (methods run: r²SCAN) used 7.5 vCPU-minutes.", "A calculation may also rest on runs that weren't added for it."]}}